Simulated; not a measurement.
{"formula": "Al2Se3", "space_group": "Cc", "property": "point defect", "of": {"defect": "Se on Al's site", "site": ["Al", "4a", 0.0314, 0.2525, 0.5026]}, "method": {"name": "HSE06 supercell at one k-point, with the atoms held where r²SCAN+rVV10 left them after a search in PBEsol, and corrected for its size", "program": "VASP 6.6.1, with our DFT code for the band gap and the permittivities, and pydefect 0.10.1 for the correction", "known_error": "This sort of defect wasn't checked systematically, but donors' levels deeper than 0.1 eV were 0.3 eV from measured ones on average, and anion vacancies' 0.5 eV; it binds localised holes less deeply than our study in r²SCAN, by up to 2 eV in the widest gaps."}, "notes": ["Charges from +3 to −3 were calculated, in a supercell of 50 atoms whose images lie 10.8 Å apart. There, at one mean-value k-point, away from Γ, VASP relaxed 31 defect structures with PBEsol, and then, with r²SCAN+rVV10, the best at each charge that the defect held. A relaxation stops, often at its first step in the second functional, once it is predicted to gain under 4 meV more in the first or 8 meV in the second, and that gain is counted. One that runs out of steps may have up to 50 meV left. The size correction (after Kumagai and Oba) uses a static permittivity of 7.6 to 8.9 by axis. Of two sites it is on the one that is lowest at a charge of +3, by 0.42 eV in PBEsol. Its other charges were started only there, and on another site its levels may differ.", "Only the nearest neighbours are listed, so longer bonds may be left out.", "The remaining notes are on the crystal's structure and ground state.", "A crystal with this formula and space group has been made, but this one began from another, predicted structure, and needn't have the same arrangement of atoms.", "The gap in r²SCAN+rVV10 is typically 20 to 30% too narrow, by our tests."], "caution": "Some of these results are doubtful; see the notes after them.", "values": {"host_band_gap_eV": 2.97, "stable_charges": [3, 1, 0, -1, -2, -3], "transition_levels": [{"charges": "+3/+1", "above_valence_band_eV": 0.29, "below_conduction_band_eV": 2.68}, {"charges": "+1/0", "above_valence_band_eV": 0.6, "below_conduction_band_eV": 2.37}, {"charges": "0/-1", "above_valence_band_eV": 0.78, "below_conduction_band_eV": 2.19}, {"charges": "-1/-2", "above_valence_band_eV": 2.08, "below_conduction_band_eV": 0.89}, {"charges": "-2/-3", "above_valence_band_eV": 2.26, "below_conduction_band_eV": 0.71}]}, "structure": {"cell": {"a": 6.68, "b": 11.725, "c": 6.656, "beta": 108.64}, "sites": [["Al", "4a", 0, 0.0847, 0], ["Al", "4a", 0.0314, 0.2525, 0.5026], ["Se", "4a", 0.1352, 0.4152, 0.3644], ["Se", "4a", 0.1457, 0.2542, 0.8877], ["Se", "4a", 0.1586, 0.0792, 0.3837]], "relaxed_in": "r²SCAN+rVV10", "starting_structure": "a calculated one from the Alexandria database"}, "ground_state": {"method": "r²SCAN+rVV10", "program": "our DFT code", "energy_above_hull_meV_per_atom": 5, "magnetic_order": "none"}, "notes_on_the_results": {"notes": ["VASP then ran HSE06 on eight of the defect's structures and on the perfect cell, with the atoms held. Those are the states that were stable in r²SCAN or might become so, and the hybrid hasn't tested any other charge. The valence-band top is the perfect cell's highest level, moved by r²SCAN's step from its k-point to the true top, and the gap of 3.0 eV is HSE06's by our DFT code.", "As the Fermi level rises through the gap, the defect's charge goes from +3 to +1, then 0, then −1, then −2, then −3. (+3/+1) lies 0.29 eV above the valence-band top and 2.68 eV below the conduction-band bottom. It takes more than one electron at once (negative U), and there the charge +2 lies 0.20 eV higher. (+1/0) lies 0.60 eV above the valence-band top and 2.37 eV below the conduction-band bottom. (0/−1) lies 0.78 eV above the valence-band top and 2.19 eV below the conduction-band bottom. (−1/−2) lies 2.08 eV above the valence-band top and 0.89 eV below the conduction-band bottom. (−2/−3) lies 2.26 eV above the valence-band top and 0.71 eV below the conduction-band bottom.", "Counting from the valence-band top, the study from r²SCAN+rVV10's energies, in the same gap, has (+3/+1) at 0.08 eV; (+1/0) unsettled at 0.53 eV; (0/−1) at 1.04 eV; (−1/−2) at 2.02 eV; (−2/−3) at 2.31 eV. That study's energy at a charge of 0 isn't plain r²SCAN's, whose self-interaction tends to spread a carrier. The trapped hole's energy is taken from its orbital, as calculated in the same structure without that carrier.", "At a charge of +3, it has 2 Se at 2.39 to 2.43 Å, where Al had 4 Se at 2.32 to 2.44 Å (of which 2 Se are now 3.10 to 3.19 Å away), and one Se atom has moved 0.9 Å away from the defect's site, and two Se have formed a bond of 2.45 Å. At a charge of +1, it has 4 Se at 2.37 to 2.79 Å, where Al had 4 Se at 2.32 to 2.44 Å. At a charge of 0, with one unpaired electron and 76% of the atoms' spin on two Se, it has 3 Se at 2.36 to 2.76 Å, where Al had 4 Se at 2.32 to 2.44 Å (of which 1 Se is now 3.09 Å away), and lies 0.5 Å off the site. At a charge of −1, it has 3 Se at 2.37 to 2.80 Å, where Al had 4 Se at 2.32 to 2.44 Å (of which 1 Se is now 3.44 Å away), and lies 0.9 Å off the site. At a charge of −2, with one unpaired electron and 77% of the atoms' spin on two Se, it has 2 Se at 2.37 to 2.83 Å and 1 Al at 2.47 Å, where Al had 4 Se at 2.32 to 2.44 Å (of which 2 Se are now 3.22 to 3.47 Å away), and lies 1.3 Å off the site, and one Se atom has moved 1.0 Å away from the defect's site.", "With self-interaction taken out, the study in r²SCAN traps a hole 1.04 eV from the valence-band top, at a charge of 0. Methods can differ by half an eV or more on such a carrier, even on one structure.", "That near the valence-band top, and at so high a charge, (+3/+1) may not lie in the gap at all, given the error of the correction for the cell's size.", "The charges 0 and −2 are stable by 0.09 eV at most, which is within this method's error, so they may not all be stable. HSE06 often makes so wide a gap too narrow, by a few tenths of an eV or, in the widest, by over 2 eV, so levels may lie further from one edge or both than is given, and one just inside the true gap may be missed.", "The remaining notes are on the crystal's structure and ground state.", "The crystal lies 5 meV per atom above another structure of this formula, one built by analogy with a form of GaCrSe₃, in space group Pnma."]}, "run_times": {"this_property": ["Our DFT code, r²SCAN single point, 2 runs (10 atoms): 12 s (36 k-points) and 28 s (180 k-points) on 4 vCPUs (AMD EPYC).", "Our DFT code, r²SCAN single point with band energies (10 atoms, 36 k-points, bands at 97 k-points): 10 s on 16 vCPUs (AMD EPYC).", "Our DFT code, r²SCAN single point with band energies, 2 runs (10 atoms): 12 s (36 k-points, bands at 11 k-points) and 21 s (80 k-points, bands at 4 k-points) on 4 vCPUs.", "Our DFT code, HSE06 single point (10 atoms, 36 k-points): 47 s on 16 vCPUs (Intel Xeon).", "Our DFT code, r²SCAN DFPT Γ-point phonons, permittivity and Born charges with their ground state (10 atoms, 4×4×4 k-mesh, further k-points of its own for the field's response): 72 s on 16 vCPUs (Intel Xeon).", "pydefect, finite-size charge corrections, 44 runs: 2 to 3 s each on 4 vCPUs (AMD EPYC), summing to 1.8 min.", "Its runs, timed or not, include those on the perfect crystal, and the semilocal search for the defect's structures."]}}